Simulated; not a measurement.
{"formula": "Hf2Ga3Al", "space_group": "Cmmm", "property": "orbital make-up of the electronic states", "method": {"name": "r²SCAN, with Löwdin's projections of the states", "program": "our DFT code", "known_error": "In our tests on 61 crystals, our DFT code and VASP agreed within 0.05 eV on a centre and 1 point on a share nine times in ten, but another choice of orbitals often changes a share by 10 to 60% of itself, and typically moves a centre by 0.1 eV, or by 0.3 for an early metal's d and 0.7 for a metal's p."}, "notes": ["Our DFT code projects the states on free atoms' orbitals, made orthogonal by Löwdin's method, and our own script averages over energy, so counts and shares are approximate.", "A shell's centre is the mean energy of the middle 80% of its filled states, over all its element's atoms, and its marks are the means around their 10% and 90% points. Its count includes its share of the bonds, so a formally empty shell has one too.", "Energies are from the Fermi level, and states are counted down to −17 eV. A shell may have gaps between its marks, so its centre is a mean and needn't be a level. Weight in a distant band can pull a mark far out, and the centre too.", "Densities of states are of both spins, and are converged to about 5%, except beside narrow peaks and in dips. Those at the Fermi level are averaged over about 0.1 eV, so beside a steep edge they take in its tail.", "The rest of the states lies in shells that aren't named, such as most elements' outer s, or in no orbital, as between the atoms. Most metals' empty p shells aren't projected on, so their neighbours' counts and shares take in part of that weight.", "These states are calculated without spin–orbit coupling, which would split Hf 5d."], "structure": {"cell": {"a": 3.916, "b": 12.775, "c": 4.129}, "sites": [["Hf", "4i", 0, 0.3477, 0], ["Ga", "2a", 0, 0, 0], ["Ga", "4j", 0, 0.1757, 0.5], ["Al", "2c", 0.5, 0, 0.5]], "relaxed_in": "r²SCAN", "starting_structure": "a calculated one from the Alexandria database"}, "values": {"filled_shells": {"Hf 5d": {"electrons_per_atom": 3.3, "centre_eV": -2.48, "lower_mark_eV": -6.5, "upper_mark_eV": -0.5}, "Ga 4s": {"electrons_per_atom": 1.0, "centre_eV": -6.88, "lower_mark_eV": -9.8, "upper_mark_eV": -2.9}, "Ga 4p": {"electrons_per_atom": 2.1, "centre_eV": -3.61, "lower_mark_eV": -8.0, "upper_mark_eV": -1.0}, "Al 3p": {"electrons_per_atom": 2.0, "centre_eV": -4.01, "lower_mark_eV": -8.9, "upper_mark_eV": -0.9}}, "states_at_the_fermi_level_per_eV_per_atom": 0.29, "mean_states_per_eV_per_atom_in_ranges_from_the_fermi_level": {"−1.5 to 0 eV": 0.4, "−0.3 to 0 eV": 0.38, "0 to 0.3 eV": 0.24, "0 to 1.5 eV": 0.35}, "shares_at_the_fermi_level_percent": {"Hf 5d": 59, "Ga 4p": 22, "Al 3p": 9, "Ga 4s": 5, "the rest": 6}, "states_at_the_fermi_level_per_eV_per_atom_of_its_element": {"Hf 5d": 0.51, "Ga 4s": 0.027, "Ga 4p": 0.13, "Al 3p": 0.15}}, "ground_state": {"method": "r²SCAN", "program": "our DFT code", "energy_above_hull_meV_per_atom": 26, "magnetic_order": "none"}, "notes_on_the_results": {"notes": ["Within 1.5 eV of the Fermi level the density of states, per eV and atom and averaged over about 0.1 eV, is highest (0.57) at the upper end of that range. Within 1.5 eV of the Fermi level it is lowest (0.21) at +0.40 eV."]}, "run_times": {"this_property": ["Our DFT code, r²SCAN single point with density of states (6 atoms, 900 k-points, 5,184-point k-mesh for the density of states): 28 s on 16 vCPUs (AMD EPYC)."]}}